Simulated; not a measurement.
{"formula": "Cs2N2Br", "space_group": "C2/m", "property": "effective masses", "method": {"name": "r²SCAN+rVV10 without spin–orbit coupling or phonons, as the bare bands' conductivity masses, averaged over each edge's carriers at 300 K", "program": "The DFT code and BoltzTraP2 26.3.1"}, "notes": ["A carrier's mass is the harmonic mean over directions.", "The distance to the next band is the least at one k-point, among the states within 0.1 eV of the edge.", "The masses are averaged over magnetic domains.", "The moments are held in their order, which a real crystal may have lost at 300 K. Another order, even of nearly the same energy, can halve or double a heavy mass.", "The remaining notes are on the crystal's structure and ground state.", "r²SCAN+rVV10 can choose the wrong magnetic order, or give one to a crystal that really has none."], "caution": "Some of these results are doubtful; see the notes after them.", "values": {"electron_mass_mₑ": 3.0, "electron_masses_by_direction_mₑ": {"at 3° from a": 1.6, "along b": 4.3, "at 3° from the normal to the ab plane": 7.3}, "electron_density_of_states_mass_mₑ": 4.6, "effective_density_of_conduction_states_at_300_K_per_cm3": 2.5e+20, "distance_to_the_next_conduction_band_of_its_spin_eV": 0.12, "hole_mass_mₑ": 2.0, "hole_masses_by_direction_mₑ": {"along a": 1.1, "along b": 1.9, "normal to the ab plane": 11}, "hole_density_of_states_mass_mₑ": 4.3, "effective_density_of_valence_states_at_300_K_per_cm3": 2.2e+20, "distance_to_the_next_valence_band_of_its_spin_eV": "over 3"}, "structure": {"cell": {"a": 8.342, "b": 5.018, "c": 8.912, "beta": 114.9}, "sites": [["Cs", "4i", 0.2217, 0, 0.7314], ["N", "4i", 0.4553, 0, 0.5355], ["Br", "2a", 0, 0, 0]], "relaxed_in": "r²SCAN+rVV10", "starting_structure": "a calculated one from the Alexandria database"}, "ground_state": {"method": "r²SCAN+rVV10", "program": "dft", "energy_above_hull_meV_per_atom": 35, "magnetic_order": "antiferromagnetic"}, "notes_on_the_results": {"notes": ["Holes: 1.15 mₑ along a, 1.87 along b and 11.4 normal to the ab plane, with a harmonic mean of 2.01. Their density-of-states mass, with all bands and valleys, is 4.28 mₑ. At the edge's own wavevector, the next band of its spin lies 4.10 eV lower. Among the states within 0.1 eV of the edge, that vertical distance falls to about 3.94 eV.", "The gap of these bands, 0.30 eV, is well under HSE06's, 1.20, so their edges may be other states than the real ones, or have other shapes.", "The magnetic cell is twice as large as the crystal's primitive cell. That folds the bands, so the next band can be the same one, brought from another wavevector.", "The remaining notes are on the crystal's structure and ground state.", "In its magnetic order, a distortion strains the crystal by up to 0.4%, which is averaged out in the structure that is given.", "In r²SCAN+rVV10, a gap as narrow as this crystal's is often half the real one, or less."], "on_the_method": {"known_error": "We have no test on magnets or on bands as narrow as its electrons', whose masses depend strongly on the functional, and whose real carriers often hop as small polarons."}}, "run_times": {"this_property": ["r²SCAN+rVV10 single point with band energies, 6 runs (10 atoms, 300 k-points, spin-polarised): from 29 s (bands at 1 k-point) to 74 s (bands at 82 k-points) on 16 vCPUs (Intel Xeon), summing to 4.7 min.", "BoltzTraP2, band interpolation and Boltzmann transport (10 atoms, 6 bands, 606 irreducible k-points): 7 s on 4 vCPUs (Intel Xeon).", "Together these used 76 vCPU-minutes."]}}